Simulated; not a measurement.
{"formula": "Mg2Ga2SeS4", "space_group": "P-3m1", "property": "point defect", "of": {"defect": "S on Se's site"}, "method": {"name": "DD-RSH-CAM supercell at one k-point, with the atoms held where r²SCAN+rVV10 left them after a search in PBEsol, and corrected for its size", "program": "VASP 6.6.1, with our DFT code for the band gap and the permittivities, and pydefect 0.10.1 for the correction", "known_error": "This sort of defect wasn't checked systematically, but donors' levels deeper than 0.1 eV were 0.4 eV from measured ones on average, and anion vacancies' 0.2 eV."}, "notes": ["Charges from +2 to −2 were calculated, in a supercell of 63 atoms whose images lie 9.9 Å apart. There, at one mean-value k-point, away from Γ, VASP relaxed 16 defect structures with PBEsol, and then, with r²SCAN+rVV10, the best at each charge that the defect held. A relaxation stops, often at its first step in the second functional, once it is predicted to gain under 4 meV more in the first or 8 meV in the second, and that gain is counted. One that runs out of steps may have up to 50 meV left. The size correction (after Kumagai and Oba) uses a static permittivity of 7.3 to 10.8 by axis.", "An electron that might trap itself beside it wasn't sought. Only the nearest neighbours are listed, so longer bonds may be left out."], "caution": "Some of these results are doubtful; see the notes after them.", "values": {"host_band_gap_eV": 1.87, "stable_charges": [0], "further_charges_may_be_stable": true, "transition_levels": []}, "structure": {"cell": {"a": 3.734, "c": 15.343}, "sites": [["Mg", "2d", "1/3", "2/3", 0.1056], ["Ga", "2d", "1/3", "2/3", 0.6661], ["Se", "1a", 0, 0, 0], ["S", "2d", "1/3", "2/3", 0.3971], ["S", "2d", "1/3", "2/3", 0.8084]], "relaxed_in": "r²SCAN+rVV10", "starting_structure": "a calculated one, made by putting other elements into a structure from the Materials Project or the Crystallography Open Database and relaxing it with the learned potential PET-OMat"}, "ground_state": {"method": "r²SCAN+rVV10", "program": "our DFT code", "energy_above_hull_meV_per_atom": 42, "magnetic_order": "none"}, "notes_on_the_results": {"notes": ["VASP then ran DD-RSH-CAM on three of the defect's structures and on the perfect cell, with the atoms held. Those are the states that were stable in r²SCAN or might become so, and the hybrid hasn't tested any other charge. The valence-band top is the perfect cell's highest level, moved by r²SCAN's step from its k-point to the true top, and the gap of 1.9 eV is DD-RSH-CAM's by our DFT code. DD-RSH-CAM's share of exact exchange falls from 100% at short range to 18% at long range, which is the inverse of the crystal's electronic permittivity, and is half way between at 0.4 Å.", "A charge of +1 isn't counted, since its last carriers may belong to the host, and stay near the defect only in so small a cell. But it may be a real state of the defect.", "As the Fermi level rises through the gap, the defect's charge seems to go from +1 to 0. (+1/0) isn't settled, and came out 0.22 eV above the valence-band top and 1.65 eV below the conduction-band bottom. No negative state was found to be stable in the gap.", "Counting from the valence-band top, the study from r²SCAN+rVV10's energies, in HSE06's gap of 1.3 eV, has no level in the gap.", "At a charge of 0, it has 6 Mg at 2.62 Å, where Se had 6 Mg at 2.70 Å. At a charge of +1, with one unpaired electron and 87% of the atoms' spin on six Se, it has 6 Mg at 2.62 to 2.67 Å, where Se had 6 Mg at 2.70 Å.", "The remaining notes are on the crystal's structure and ground state.", "At its size, the gap in r²SCAN+rVV10 is typically 20 to 40% too narrow, by our tests, and can be under half the real one."]}, "run_times": {"this_property": ["Our DFT code, r²SCAN DFPT permittivity and Born charges with their ground state (9 atoms, 144 k-points, 432-point k-mesh for the density and further k-points of its own for the field's response): 70 s on 4 vCPUs (AMD EPYC 9R45).", "Our DFT code, RPA@r²SCAN dielectric matrix at one q-point with its ground state (9 atoms, 9 k-points, 773 empty bands, 150 eV screening cutoff): 56 s on 16 vCPUs (Intel Xeon).", "Our DFT code, DD-RSH-CAM single point (9 atoms, 98 k-points): 34 s on 16 vCPUs (Intel Xeon).", "Our DFT code, r²SCAN single point (9 atoms, 72 k-points): 4 s on 4 vCPUs (Intel Xeon 6975P-C).", "Our DFT code, r²SCAN single point (9 atoms, 300 k-points): 3 s on 16 vCPUs (AMD EPYC).", "Our DFT code, r²SCAN single point with band energies, 3 runs (9 atoms, 144 k-points): from 10 s (bands at 4 k-points) to 38 s (bands at 95 k-points) on 4 vCPUs, summing to 61 s.", "Our DFT code, HSE06 single point (9 atoms, 98 k-points): 23 s on 16 vCPUs (Intel Xeon).", "Our DFT code, r²SCAN DFPT Γ-point phonons, permittivity and Born charges with their ground state (9 atoms, 144 k-points, 432-point k-mesh for the density and further k-points of its own for the field's response): 3.1 min on 4 vCPUs (Intel Xeon 6975P-C).", "pydefect, finite-size charge corrections, 18 runs: 1 to 3 s each on 4 vCPUs, summing to 35 s.", "Its runs, timed or not, include those on the perfect crystal, and the semilocal search for the defect's structures."]}}